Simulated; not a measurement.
{"formula": "Ba2MgSi2O7", "space_group": "P-42_1m", "property": "core-level binding energy in X-ray photoemission", "of": {"line": "Mg 2p3/2"}, "method": {"name": "HSE06 without the valence electrons' spin–orbit coupling, with a core electron taken out of one atom in a supercell of 48 atoms, and the valence electrons relaxed (ΔSCF)", "program": "dft", "known_error": "In our tests without moments, this calculation in HSE06 missed 25 measured lines of B to Ti by 0.45 eV on average, mostly on the low side."}, "notes": ["The hole leaves the supercell charged. The DFT code adds 0.82 eV for its periodic images, with the electrons' permittivity of 2.8 to 2.9 that it gives in r²SCAN.", "Counted from the valence band's top, an energy tells as much of that top as of the atom's charge, and a spectrum that is counted from the Fermi level would lie higher.", "The energies are the calculation's own, with no measured line to set their scale. In the supercell, the DFT code's search for a lower state of the electrons was off. Satellites, vibrations and surfaces are left out.", "The remaining notes are on the crystal's structure and ground state.", "The gap in r²SCAN is typically 20 to 30% too narrow, by our tests."], "structure": {"cell": {"a": 8.214, "c": 5.424}, "sites": [["Ba", "4e", 0.1648, 0.6648, 0.4899], ["Mg", "2a", 0, 0, 0], ["Si", "4e", 0.3629, 0.8629, 0.0448], ["O", "2c", 0, 0.5, 0.8616], ["O", "4e", 0.3593, 0.8593, 0.7487], ["O", "8f", 0.0778, 0.1944, 0.8226]], "relaxed_in": "r²SCAN", "starting_structure": "a calculated one from the Materials Project"}, "values": {"binding_energy_from_the_valence_band_top_eV": 46.88, "counted_from": "the valence band's top"}, "ground_state": {"method": "r²SCAN", "program": "dft", "energy_above_hull_meV_per_atom": 0, "magnetic_order": "none"}, "notes_on_the_results": {"notes": ["The same calculation in plain r²SCAN gives 48.95 eV. Part of that difference is the core's own, and alike in all of the element's crystals."]}, "run_times": {"this_property": ["HSE06 single point (24 atoms, 16 k-points): 17 s on 16 vCPUs (AMD EPYC).", "r²SCAN DFPT permittivity and Born charges with their ground state (24 atoms, 24 k-points, further k-points of its own for the field's response): 16 s on 16 vCPUs (AMD EPYC).", "pydefect, image-charge correction: 2 s on 4 vCPUs (Intel Xeon).", "HSE06 ΔSCF core-level binding energy from a ground state and a spin-polarised core-hole run (48 atoms, 2×2×2 k-mesh): 5.8 min on 16 vCPUs (AMD EPYC).", "r²SCAN single point (24 atoms, 16 k-points): 6 s on 4 vCPUs (AMD EPYC).", "r²SCAN ΔSCF core-level binding energy from a ground state and a spin-polarised core-hole run (48 atoms, 2×2×2 k-mesh): 20 s on 16 vCPUs (AMD EPYC).", "Together these used 1.8 vCPU-hours."]}}